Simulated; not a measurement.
{"formula": "Ba3CdNb2O9", "space_group": "P-3m1", "property": "relaxed structure and formation energy", "method": {"name": "r²SCAN", "program": "dft", "known_error": "On oxides and halides in our tests, it missed measured formation enthalpies by 0.07 eV per atom and volumes by 1% on average. Its competing phases and elements may have used any of our builds. Put on one zero, their energies agreed within 0.13 meV per atom in nine of ten, but about one magnetic run in fifty ended in another state."}, "notes": ["A learned potential took the relaxation's first steps, and DFT finished it. No distortion of lower symmetry was looked for, except any that an order of spins or orbitals brings, so the crystal may be unstable against one.", "The hull is built from a list of measured and predicted phases of these elements, in the same method. Most of those were relaxed by a learned potential and then loosely by DFT, which in a few left the potential's cell as it was.", "In our tests the cohesive energies of 22 transition metals missed by 0.4 eV per atom on average, and a compound carries its elements' errors in proportion.", "A label such as Ba1 counts that element's sites, in the structure's order.", "The formation energy is relative to bcc Ba, hcp Cd, bcc Nb and O₂ molecules.", "Our list of phases has no other structure of this formula, so none was compared.", "The relaxed crystal is itself among the listed phases, one from the Materials Project.", "In a wide-gap oxide of Ti, V, Nb, Ta, Mo or W, the gap in r²SCAN is typically 0 to 15% below the measured edge of absorption, by our tests."], "values": {"formation_energy_eV_per_atom": -2.968, "energy_above_hull_meV_per_atom": 0, "cohesive_energy_eV_per_atom": 6.01, "band_gap_eV": 3.5, "gap_is_direct": false, "least_direct_gap_eV": 3.61, "density_g_per_cm3": 6.49, "volume_Å3_per_atom": 14.57, "magnetic_order": "none", "dimensions_of_bonding": 3, "is_polar": false, "nearest_neighbours_Å": {"Nb–O": 1.91, "Cd–O": 2.25, "Ba–O": 2.91}, "neighbours": {"Ba1": "12 O (6 at 2.91 and 6 at 2.95 Å) [BaO₁₂ cuboctahedron]", "Ba2": "12 O (9 at 2.95 and 3 at 3.03 Å) [BaO₁₂ cuboctahedron]", "Cd": "6 O at 2.25 Å [CdO₆ octahedron]", "Nb": "6 O (3 at 1.91 and 3 at 2.10 Å) [NbO₆ octahedron, uneven bonds]", "O1": "2 Nb at 2.10 Å (180° apart) and 4 Ba at 2.95 Å", "O2": "1 Nb at 1.91 Å, 1 Cd at 2.25 Å (Nb–O–Cd 176°) and 4 Ba (1 at 2.91, 2 at 2.95 and 1 at 3.03 Å)"}, "shortest_distances_of_other_pairs_Å": {"Ba–Nb": 3.6, "Ba–Cd": 3.61}, "lowest_mixture_of_other_formulas": [{"formula": "Ba5Nb4O15", "space_group": "P-3m1", "share_of_atoms": 0.533, "formation_energy_eV_per_atom": -3.21, "structure_is_from": "the Materials Project"}, {"formula": "Ba4Nb2O9", "space_group": "P6_3/m", "share_of_atoms": 0.333, "formation_energy_eV_per_atom": -3.145, "structure_is_from": "the Materials Project"}, {"formula": "CdO", "space_group": "Fm-3m", "share_of_atoms": 0.133, "formation_energy_eV_per_atom": -1.257, "structure_is_from": "the Materials Project"}], "energy_above_that_mixture_meV_per_atom": -40}, "structure": {"cell": {"a": 5.891, "c": 7.273}, "sites": [["Ba", "1a", 0, 0, 0], ["Ba", "2d", "1/3", "2/3", 0.3323], ["Cd", "1b", 0, 0, 0.5], ["Nb", "2d", "1/3", "2/3", 0.8299], ["O", "3e", 0.5, 0, 0], ["O", "6i", 0.1766, 0.8234, 0.6859]], "relaxed_in": "r²SCAN", "before_relaxation": {"source": "a calculated one from the Materials Project", "space_group": "P-3m1", "cell": {"a": 5.976, "c": 7.379}, "sites": [["Ba", "1a", 0, 0, 0], ["Ba", "2d", "1/3", "2/3", 0.3316], ["Cd", "1b", 0, 0, 0.5], ["Nb", "2d", "1/3", "2/3", 0.8301], ["O", "3e", 0.5, 0, 0], ["O", "6i", 0.1761, 0.8239, 0.686]]}}, "notes_on_the_results": {"notes": ["Through its 12 O, Ba1 shares faces with 6 Ba, 2 Cd and 6 Nb, and corners with 12 Ba. Through its 12 O, Ba2 shares faces with 6 Ba, 3 Cd and 5 Nb, and corners with 12 Ba. Through its 6 O, Cd shares faces with 8 Ba, and corners with 6 Nb. Through its 6 O, Nb shares faces with 8 Ba, and corners with 3 Cd and 3 Nb (Nb–O–Nb 180°).", "No moments survive from a start with parallel spins.", "The band gap is indirect, from A to Γ. The least direct gap lies at A."]}, "run_times": {"relaxation_and_ground_state": ["The learned potential PET-MAD, first guess at the structure, which DFT may not use (15 atoms): 14 s on 4 vCPUs (Intel Xeon).", "r²SCAN single point, 2 runs (15 atoms): 14 s (4×4×4 k-mesh, spin-polarised) and 26 s (240 k-points) on 4 vCPUs (Intel Xeon).", "r²SCAN relaxation (15 atoms, 4×4×4 k-mesh, 5 steps): 10 s on 4 vCPUs (AMD EPYC 9R45).", "r²SCAN single point with band energies, 2 runs (15 atoms, 4×4×4 k-mesh): 8 s (bands at 18 k-points) and 15 s (bands at 39 k-points) on 4 vCPUs (Intel Xeon).", "Together these used 5.8 vCPU-minutes."]}}